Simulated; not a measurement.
{"formula": "TlAg2IrCl6", "space_group": "R-3", "property": "Mössbauer parameters", "of": {"nucleus": "193Ir"}, "method": {"name": "r²SCAN+rVV10", "program": "dft", "known_error": "These runs use's own PAW data, which differ from the ground state's."}, "notes": ["Spin–orbit coupling is left out, which can move the gradients at and beside Tl and Ir. In our tests it moved some heavy elements' by next to nothing, and Bi's in Bi₂Se₃ by over half.", "The remaining notes are on the crystal's structure and ground state.", "r²SCAN+rVV10 puts Cu's and Ag's filled d levels too high, so such a compound's gap is typically 1 to 2 eV too narrow, and can close.", "With spin–orbit coupling a gap in r²SCAN+rVV10 is usually too narrow, so it needn't be nearer the real one than the gap without."], "structure": {"cell": {"a": 6.662, "c": 19.975}, "sites": [["Tl", "3a", 0, 0, 0], ["Ag", "6c", 0, 0, 0.1608], ["Ir", "3b", 0, 0, 0.5], ["Cl", "18f", -0.0231, 0.2752, 0.5682]], "relaxed_in": "r²SCAN+rVV10", "starting_structure": "a calculated one from the Alexandria database"}, "values": {"sites": {"Ir": {"isomer_shift_mm_per_s": -1.9, "quadrupole_splitting_mm_per_s": 0.0, "Vzz_1e21_V_per_m2": 0.021, "asymmetry": 0, "Vzz_axis": "along c"}}}, "ground_state": {"method": "r²SCAN+rVV10", "program": "dft", "energy_above_hull_meV_per_atom": 37, "magnetic_order": "none"}, "notes_on_the_results": {"notes": ["The parameters are for atoms at rest. Velocities are for the γ ray of 73 keV. The splitting has the sign of eQVzz, for the ground level's tabulated quadrupole moment Q of +751 mb (Stone, IAEA, INDC(NDS)-0833, 2021).", "By Löwdin's projections in the DFT code, Ir's d orbitals hold 7.65 electrons, and dxy + dx²−y² − (dxz + dyz)/2 − dz² is +0.01, with z along the axis of Vzz. These counts move charge from anions to cations, so they compare only between sites with like neighbours, and to about 0.03 electron. A positive imbalance makes Vzz more positive, but uneven p orbitals, which aren't counted, often outweigh it.", "The isomer shift is against Ir metal, from the density at the nucleus by a straight line that is fitted to the measured shifts of 7 sites. So few sites make the known error itself unsure, and five of them are complex ions, which we calculated in salts of our own choice."]}, "run_times": {"this_property": ["r²SCAN+rVV10 single point with electric field gradients (10 atoms, 196 k-points): 29 s on 4 vCPUs (Intel Xeon).", "r²SCAN+rVV10 single point (10 atoms, 196 k-points): 36 s on 4 vCPUs (Intel Xeon).", "Together these used 4.3 vCPU-minutes."]}}